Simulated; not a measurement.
{"formula": "Cs2In6Ge3Te14", "space_group": "P-3m1", "property": "relaxed structure and formation energy", "method": {"name": "r²SCAN+rVV10", "program": "dft"}, "notes": ["A learned potential took the relaxation's first steps, and DFT finished it. No distortion of lower symmetry was looked for, except any that an order of spins or orbitals brings, so the crystal may be unstable against one.", "The values with spin–orbit coupling rest on a further run, with no atom moved. All the others leave it out.", "The hull is built from a list of measured and predicted phases of these elements, in the same method. Most of those were relaxed by a learned potential and then loosely by DFT, which in a few left the potential's cell as it was.", "A label such as Ge1 counts that element's sites, in the structure's order.", "The formation energy is relative to bcc Cs, fcc In, diamond Ge and trigonal Te.", "Our list of phases has no other structure of this formula, so none was compared.", "Without spin–orbit coupling, a narrow gap in r²SCAN+rVV10 of a compound of Sb, Te, Hg or Tl can be too wide as well as too narrow."], "structure": {"cell": {"a": 8.583, "c": 14.754}, "sites": [["Cs", "2d", "1/3", "2/3", 0.3569], ["In", "6i", 0.1615, 0.8385, 0.806], ["Ge", "1a", 0, 0, 0], ["Ge", "2c", 0, 0, 0.4174], ["Te", "2d", "1/3", "2/3", 0.8854], ["Te", "6i", 0.1709, 0.8291, 0.6179], ["Te", "6i", 0.1747, 0.8253, 0.1123]], "relaxed_in": "r²SCAN+rVV10", "before_relaxation": {"source": "a measured one from the Crystallography Open Database", "space_group": "P-3m1", "cell": {"a": 8.54, "c": 14.677}, "sites": [["Cs", "2d", "1/3", "2/3", 0.3644], ["In", "6i", 0.1617, 0.8383, 0.8065], ["Ge", "1a", 0, 0, 0], ["Ge", "2c", 0, 0, 0.4169], ["Te", "2d", "1/3", "2/3", 0.8862], ["Te", "6i", 0.1711, 0.8289, 0.6186], ["Te", "6i", 0.1757, 0.8243, 0.1135]]}}, "values": {"formation_energy_eV_per_atom": -0.501, "energy_above_hull_meV_per_atom": 0, "cohesive_energy_eV_per_atom": 3.09, "band_gap_eV": 0.77, "gap_is_direct": false, "least_direct_gap_eV": 0.95, "density_g_per_cm3": 5.22, "volume_Å3_per_atom": 37.65, "magnetic_order": "none", "formation_energy_with_spin_orbit_eV_per_atom": -0.497, "band_gap_with_spin_orbit_eV": 0.76, "least_direct_gap_with_spin_orbit_eV": 0.92, "dimensions_of_bonding": 3, "is_polar": false, "nearest_neighbours_Å": {"Ge–Ge": 2.44, "Ge–Te": 2.59, "In–Te": 2.78, "Cs–Te": 4.31}, "neighbours": {"Cs": "12 Te (9 at 4.31 and 3 at 4.55 Å) [CsTe₁₂ anticuboctahedron]", "In": "4 Te (3 at 2.78 and 1 at 2.81 Å) [InTe₄ tetrahedron, angles 100 to 117°]", "Ge1": "6 Te at 3.08 Å [GeTe₆ octahedron, angles 86 to 94°]", "Ge2": "1 Ge at 2.44 Å and 3 Te at 2.59 Å [GeTe₃, with angles of 116°]", "Te1": "3 In at 2.81 Å", "Te2": "1 Ge at 2.59 Å, 1 In at 2.78 Å (Ge–Te–In 99°) and 3 Cs (2 at 4.31 and 1 at 4.55 Å)", "Te3": "2 In at 2.78 Å (97° apart), 1 Ge at 3.08 Å and 1 Cs at 4.31 Å"}, "shortest_distances_of_other_pairs_Å": {"In–Ge": 3.74}, "lowest_mixture_of_other_formulas": [{"formula": "InGeTe3", "space_group": "P-31m", "share_of_atoms": 0.533, "formation_energy_eV_per_atom": -0.266, "structure_is_by_analogy": true}, {"formula": "CsInTe2", "space_group": "I4/mcm", "share_of_atoms": 0.32, "formation_energy_eV_per_atom": -0.921, "structure_is_by_analogy": true}, {"formula": "In2Te3", "space_group": "Cc", "share_of_atoms": 0.133, "formation_energy_eV_per_atom": -0.42, "structure_is_from": "our own calculations"}, {"formula": "Ge", "share_of_atoms": 0.013}], "energy_above_that_mixture_meV_per_atom": -9}, "measured": ["Measured at an unlisted temperature: a = 8.540 Å and c = 14.677 Å (Zhang et al., Inorganic Chemistry, 2012; COD 4329624). The relaxed volume is 1.5% larger. In the measured cell, the relaxed fractional coordinates put every atom within 0.11 Å of its measured place.", "Measured: density 5.3 g/cm³ (trigonal, X-ray density).", "Measured: volume 37.08 Å³/atom (293 K, diffraction)."], "notes_on_the_results": {"notes": ["Through its 4 Te, In shares an edge with 1 Ge, and corners with 4 In (In–Te–In 97 to 104°) and 1 Ge. Through its 6 Te, Ge1 shares edges with 6 In. Through its 3 Te, Ge2 shares corners with 3 In. That count leaves out Cs.", "The CsInTe₂ in the mixture lies 4 meV per atom below a measured form, which is in space group C2/c (COD 4336326).", "No moments survive from a start with parallel spins.", "The band gap is indirect, from K to a point near k = (0, 0, 0.17). The least direct gap lies at a point near k = (0, 0, 0.13). Here k is in the reciprocal axes of the conventional cell."], "on_the_method": {"known_error": "On compounds with a large volume per atom in our tests, it missed measured formation enthalpies by 0.06 eV per atom and volumes by 1.7% on average. Its competing phases and elements may have used any of our builds. Put on one zero, their energies agreed within 0.13 meV per atom in nine of ten, but about one magnetic run in fifty ended in another state."}}, "run_times": {"relaxation_and_ground_state": ["r²SCAN+rVV10 single point (25 atoms, 18 k-points, spin-polarised): 19 s on 16 vCPUs (AMD EPYC).", "r²SCAN+rVV10 single point (25 atoms, 18 k-points): 24 s on 4 vCPUs (AMD EPYC).", "r²SCAN+rVV10 relaxation, 2 runs (25 atoms): 20 s (75 k-points, 2 steps) and 37 s (36 k-points, 8 steps) on 16 vCPUs (AMD EPYC).", "r²SCAN+rVV10 single point with band energies, 3 runs (25 atoms, 36 k-points): from 16 s (bands at 9 k-points) to 36 s (bands at 47 k-points) on 16 vCPUs (AMD EPYC), summing to 84 s.", "r²SCAN+rVV10+SOC single point with band energies (25 atoms, 18 k-points, bands at 11 k-points): 44 s on 16 vCPUs (AMD EPYC).", "Together these used 56 vCPU-minutes."]}}